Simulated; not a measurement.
{"material": "amorphous SiO₂/largely crystalline HfO₂ with an oxide layer of 75% Al and 25% Eu", "family": "dipole layers between amorphous silica and largely crystalline hafnia", "design": {"dopant": "Eu", "codopant": "Al", "share": 75}, "added_cations_1e14_per_cm2": {"Al": 5.44, "Eu": 1.81}, "method": "Learned potentials made this structure. NEP89 quenched the two films, and PET-MAD relaxed them, and then, with every mass set to 25 u, melted the middle of the stack at 5000 K, held it at 3200 K for 4.5 ps, cooled it to 1400 K in 9 ps and then to 100 K, and relaxed it. r²SCAN in VASP at 420 eV (PAW, Γ point, dipole correction) then relaxed it for up to 12 steps, towards 0.12 eV/Å. Atoms tagged 0 stayed where the potentials put them, and those tagged 2 moved as one body. A threshold shift is the vacuum step of a blank, which is the same stack with a layer of HfO₂, less this stack's. The learned potential is poor for open 4f shells, so it melted Y in place of Eu, and only the DFT relaxation tells the two apart. There Eu is trivalent, with its 4f electrons held in the core, so their levels are left out of the gap. Our DFT code has no PAW file of Eu, Gd or Yb with 4f in the core, so VASP calculated these cells. The undoped ones are our DFT code's.", "check_against_measurements": "This method missed its check: for six elements, differences between mean shifts were 0.32 V off, where 0.25 was allowed and predicting no change gives 0.44. That supports a large change's direction, and not its size. The other quantities are unchecked. Measured with Al alone, in other stacks: +40 mV for each 10¹⁴/cm² (Suarez-Segovia et al., IEEE Electron Device Letters), and +0.12 V for 0.56 nm of its oxide (Zheng et al., IEEE Transactions on Electron Devices, 2022). No measured shift was compared for Eu.", "limits": "There is no silicon channel, gate metal or fixed charge, and the layer was put at the interface by hand. The potentials have no explicit long-range electrostatics. PET-MAD's energies favour large dipoles more than r²SCAN's do, so it probably exaggerates differences between layers. The slab's free faces can set its gap. The melt's height is fixed by an assumed volume for each oxide, which the added thickness mostly repeats.", "note": "This is one small glass. Its step scatters from glass to glass by 0.6 to 1.2 V, depending on the layer, so only the mean of many is a prediction. A state's shares are of its weight inside VASP's PAW spheres, and another division would give other shares.", "zero_of_the_shifts": "The blank only adds HfO₂ to HfO₂, which should shift nothing, yet its vacuum step lies 0.26 ± 0.05 V from that of the stack with no layer, for an unknown cause. So the zero of these shifts is unsure by about that much, and those from the blank were mostly more negative than the measured ones.", "threshold_shift_of_all_cells_V": {"mean": 0.061, "standard_error": 0.088, "cells": 125, "mean_from_the_stack_with_no_layer": 0.329}, "r2SCAN": {"vacuum_step_hafnia_less_silica_eV": -2.3, "slab_gap_eV": 4.028, "highest_filled_state_shares": {"Si": 0.01, "O": 0.98, "Hf": 0.01, "Eu": 0.01, "Al": 0.0}, "lowest_empty_state_shares": {"Si": 0.0, "O": 0.15, "Hf": 0.85, "Eu": 0.0, "Al": 0.0}, "threshold_shift_V": 0.826, "largest_force_left_eV_per_angstrom": 0.087, "dopants": {"Al": {"effective_coordination_number": 3.91, "oxygen_bond_angstrom": 1.771, "share_of_its_oxygens_on_Si": 0.38, "share_of_its_oxygens_on_Hf": 0.62}, "Eu": {"effective_coordination_number": 6.24, "oxygen_bond_angstrom": 2.319, "share_of_its_oxygens_on_Si": 0.09, "share_of_its_oxygens_on_Hf": 0.91}}, "Si_O_Si_bridges": 43, "oxygens_on_one_Si": 10, "O_O_bonds": 0}, "structure_from_the_learned_potentials": {"cell_angstrom": [10.5, 10.5, 29.0], "elements": "Si Si O O O O O Si O O Si O O O Si O O O Si O O Si Si O O O O Si O O O O Si O Si O Si O Si O O O O O Si O Si Si Si O O Si Si O O O O O O Si O O O O O Si O Si Si O Si O O O O Hf O Hf Hf Hf O O O O O O Hf Hf Hf O O O Hf Hf Hf O O O O O Hf O O O O Hf Hf O O Hf O Hf O O O Hf Hf O O O Hf Hf O O Hf O Hf Hf O Hf O Hf O O O O O O O O O O O O O Eu O Al Al O O Eu Al O O Al O O Al O Al O O O", "tags": "00011101010000001100100100011011000111101101111110000000010110110001011022212212211211211212211211212222111122221212121212111122212211111111222211111111111111111111", "positions_angstrom": [[7.484, 8.54, 6.387], [7.099, 0.85, 6.376], [1.597, 6.34, 6.045], [5.621, 10.423, 12.031], [3.374, 6.345, 13.439], [7.58, 8.766, 11.062], [4.735, 9.194, 9.054], [1.305, 8.027, 11.242], [6.748, 2.186, 5.509], [10.263, 2.773, 11.79], [2.865, 2.581, 6.512], [6.34, 3.605, 7.62], [8.898, 7.745, 6.434], [1.711, 3.65, 6.075], [1.023, 4.974, 6.686], [5.766, 0.5, 7.275], [9.659, 4.299, 13.859], [5.998, 2.578, 11.43], [5.43, 6.338, 6.15], [4.28, 2.982, 5.872], [7.412, 9.35, 13.661], [6.027, 9.98, 8.526], [9.657, 0.68, 8.206], [0.483, 2.012, 14.225], [5.428, 6.012, 7.766], [2.886, 7.628, 8.002], [1.308, 4.886, 8.288], [4.954, 6.428, 13.218], [1.348, 6.488, 10.63], [9.919, 5.189, 6.494], [6.488, 0.5, 9.712], [10.244, 8.387, 10.983], [6.574, 5.019, 8.402], [10.076, 2.051, 9.0], [5.82, 3.424, 6.079], [1.739, 2.772, 10.275], [6.529, 9.064, 12.301], [4.039, 0.385, 17.676], [9.816, 4.8, 15.405], [6.456, 7.503, 5.721], [4.021, 1.335, 10.313], [10.133, 4.564, 10.006], [7.07, 8.876, 7.935], [8.627, 5.742, 16.013], [5.487, 4.102, 11.068], [6.491, 4.809, 9.994], [0.334, 3.292, 13.231], [5.536, 1.093, 10.898], [9.058, 9.461, 10.743], [3.097, 2.569, 8.111], [2.08, 8.963, 5.915], [1.762, 10.338, 6.746], [2.645, 7.499, 6.397], [8.332, 1.097, 7.395], [2.472, 10.2, 8.19], [7.482, 9.965, 5.575], [10.321, 6.966, 8.445], [2.44, 8.799, 10.36], [4.007, 6.961, 5.708], [0.535, 5.792, 9.411], [1.635, 8.396, 12.783], [2.395, 1.121, 5.991], [9.287, 10.001, 9.236], [4.072, 3.932, 10.278], [0.201, 0.15, 7.075], [9.241, 6.435, 7.324], [7.943, 5.784, 8.015], [0.136, 3.009, 10.231], [3.154, 8.936, 8.923], [9.211, 0.14, 11.802], [3.226, 2.648, 9.72], [5.884, 4.93, 5.423], [5.531, 4.085, 21.561], [5.533, 7.585, 21.554], [8.058, 0.592, 21.755], [0.114, 7.723, 19.42], [8.055, 7.59, 21.752], [4.274, 0.585, 23.138], [2.692, 9.314, 18.124], [9.524, 4.088, 23.15], [2.804, 7.582, 21.745], [1.436, 9.307, 19.884], [6.658, 2.452, 19.864], [0.284, 0.598, 21.557], [0.765, 5.579, 15.494], [3.963, 8.031, 17.171], [4.276, 4.083, 23.143], [7.194, 0.383, 15.791], [7.86, 5.904, 17.811], [5.564, 2.337, 23.518], [6.518, 4.281, 17.728], [0.28, 4.085, 21.567], [9.524, 7.588, 23.139], [5.627, 8.063, 16.019], [0.218, 3.965, 19.484], [3.125, 2.331, 23.573], [7.38, 8.945, 16.655], [9.036, 4.645, 18.759], [0.316, 9.34, 23.501], [6.54, 5.817, 19.926], [1.692, 9.336, 22.034], [0.282, 7.584, 21.556], [2.808, 0.588, 21.747], [3.125, 9.333, 23.559], [6.933, 0.434, 18.096], [0.22, 0.654, 19.453], [5.375, 4.061, 19.444], [1.53, 0.594, 17.919], [8.374, 5.843, 23.571], [9.528, 0.589, 23.141], [5.535, 0.595, 21.559], [1.688, 2.335, 22.047], [1.011, 5.874, 19.839], [5.564, 9.336, 23.505], [4.211, 2.189, 19.516], [6.94, 5.838, 22.043], [2.834, 2.291, 18.05], [8.056, 4.088, 21.764], [6.423, 2.169, 16.109], [3.126, 5.838, 23.569], [5.221, 7.48, 19.455], [6.943, 9.34, 22.042], [1.504, 3.996, 17.913], [9.615, 3.374, 16.252], [5.402, 0.504, 19.384], [1.571, 2.339, 19.914], [4.273, 7.583, 23.133], [1.688, 5.832, 22.046], [8.377, 9.339, 23.57], [2.569, 5.722, 17.664], [0.315, 5.84, 23.517], [6.94, 2.339, 22.049], [4.121, 9.264, 19.59], [9.459, 9.676, 19.179], [6.702, 9.148, 19.82], [9.027, 0.906, 16.767], [4.006, 4.031, 17.893], [5.284, 10.036, 15.408], [9.562, 2.227, 19.427], [1.459, 7.596, 17.895], [8.376, 2.338, 23.577], [5.564, 5.837, 23.51], [0.316, 2.335, 23.52], [2.805, 4.084, 21.761], [3.849, 6.051, 19.279], [5.05, 3.863, 15.973], [8.357, 1.202, 14.352], [1.37, 9.386, 14.176], [9.723, 1.783, 15.389], [6.157, 7.033, 17.699], [3.516, 2.202, 16.017], [8.007, 2.549, 17.927], [8.954, 10.304, 13.459], [10.245, 9.736, 14.445], [8.789, 7.488, 18.609], [3.833, 0.464, 15.833], [2.517, 9.904, 15.375], [5.519, 7.787, 12.485], [2.218, 5.38, 14.386], [5.649, 6.489, 14.737], [7.897, 9.273, 18.409], [1.722, 4.122, 13.286], [5.436, 5.054, 12.403], [3.278, 5.313, 15.859]]}, "structure_after_r2SCAN": {"cell_angstrom": [10.5, 10.5, 29.0], "elements": "Si Si O O O O O Si O O Si O O O Si O O O Si O O Si Si O O O O Si O O O O Si O Si O Si O Si O O O O O Si O Si Si Si O O Si Si O O O O O O Si O O O O O Si O Si Si O Si O O O O Hf O Hf Hf Hf O O O O O O Hf Hf Hf O O O Hf Hf Hf O O O O O Hf O O O O Hf Hf O O Hf O Hf O O O Hf Hf O O O Hf Hf O O Hf O Hf Hf O Hf O Hf O O O O O O O O O O O O O Eu O Al Al O O Eu Al O O Al O O Al O Al O O O", "tags": "00011101010000001100100100011011000111101101111110000000010110110001011022212212211211211212211211212222111122221212121212111122212211111111222211111111111111111111", "positions_angstrom": [[7.484, 8.54, 6.387], [7.099, 0.85, 6.376], [1.597, 6.34, 6.045], [5.569, 10.33, 11.98], [3.289, 6.252, 13.251], [7.553, 8.701, 10.977], [4.735, 9.194, 9.054], [1.289, 7.963, 11.191], [6.748, 2.186, 5.509], [10.193, 2.638, 11.718], [2.865, 2.581, 6.512], [6.34, 3.605, 7.62], [8.898, 7.745, 6.434], [1.711, 3.65, 6.075], [1.023, 4.974, 6.686], [5.766, 0.5, 7.275], [9.599, 4.138, 13.748], [5.989, 2.506, 11.43], [5.43, 6.338, 6.15], [4.28, 2.982, 5.872], [7.381, 9.271, 13.556], [6.027, 9.98, 8.526], [9.657, 0.68, 8.206], [0.43, 1.846, 14.142], [5.428, 6.012, 7.766], [2.886, 7.628, 8.002], [1.308, 4.886, 8.288], [4.882, 6.311, 13.085], [1.374, 6.435, 10.605], [9.919, 5.189, 6.494], [6.498, 0.489, 9.712], [10.222, 8.296, 10.92], [6.574, 5.019, 8.402], [10.076, 2.051, 9.0], [5.82, 3.424, 6.079], [1.733, 2.77, 10.279], [6.485, 8.969, 12.205], [3.859, 0.094, 17.425], [9.722, 4.593, 15.303], [6.456, 7.503, 5.721], [3.991, 1.292, 10.313], [10.126, 4.551, 10.018], [7.07, 8.876, 7.935], [8.516, 5.512, 15.88], [5.503, 4.021, 11.012], [6.513, 4.773, 9.991], [0.275, 3.127, 13.147], [5.506, 1.037, 10.88], [9.046, 9.374, 10.653], [3.097, 2.569, 8.111], [2.08, 8.963, 5.915], [1.762, 10.338, 6.746], [2.645, 7.499, 6.397], [8.332, 1.097, 7.395], [2.472, 10.2, 8.19], [7.482, 9.965, 5.575], [10.321, 6.966, 8.445], [2.427, 8.779, 10.359], [4.007, 6.961, 5.708], [0.521, 5.771, 9.401], [1.565, 8.263, 12.756], [2.395, 1.121, 5.991], [9.293, 9.949, 9.174], [4.094, 3.879, 10.229], [0.201, 0.15, 7.075], [9.241, 6.435, 7.324], [7.943, 5.784, 8.015], [0.13, 2.993, 10.209], [3.154, 8.936, 8.923], [9.218, 0.055, 11.704], [3.21, 2.614, 9.708], [5.884, 4.93, 5.423], [5.236, 3.734, 21.207], [5.238, 7.235, 21.201], [7.764, 0.241, 21.402], [-0.095, 7.402, 19.097], [7.761, 7.239, 21.398], [3.98, 0.234, 22.785], [2.458, 9.016, 17.781], [9.229, 3.737, 22.797], [2.51, 7.231, 21.392], [1.183, 9.001, 19.54], [6.362, 2.106, 19.556], [-0.011, 0.247, 21.203], [0.691, 5.369, 15.402], [3.838, 7.702, 17.042], [3.981, 3.732, 22.79], [7.107, 0.055, 15.542], [7.618, 5.579, 17.626], [5.27, 1.986, 23.164], [6.252, 4.005, 17.403], [-0.015, 3.735, 21.214], [9.23, 7.238, 22.786], [5.476, 7.798, 15.847], [-0.011, 3.627, 19.158], [2.83, 1.98, 23.219], [7.27, 8.619, 16.381], [8.772, 4.322, 18.572], [0.021, 8.989, 23.148], [6.282, 5.471, 19.604], [1.398, 8.985, 21.68], [-0.012, 7.233, 21.203], [2.514, 0.238, 21.394], [2.831, 8.982, 23.206], [6.724, 0.061, 17.816], [-0.036, 0.324, 19.083], [5.068, 3.779, 19.104], [1.312, 0.295, 17.59], [8.08, 5.493, 23.218], [9.233, 0.239, 22.788], [5.24, 0.245, 21.205], [1.394, 1.985, 21.693], [0.805, 5.532, 19.5], [5.269, 8.986, 23.152], [3.954, 1.89, 19.207], [6.646, 5.487, 21.69], [2.607, 1.979, 17.736], [7.761, 3.738, 21.41], [6.201, 1.773, 15.849], [2.831, 5.488, 23.216], [4.91, 7.194, 19.127], [6.648, 8.989, 21.689], [1.294, 3.658, 17.605], [9.505, 3.151, 16.12], [5.161, 0.202, 19.076], [1.324, 1.996, 19.578], [3.978, 7.232, 22.78], [1.393, 5.482, 21.692], [8.082, 8.988, 23.216], [2.333, 5.383, 17.375], [0.02, 5.489, 23.164], [6.646, 1.989, 21.695], [3.852, 8.972, 19.306], [9.236, 9.318, 18.884], [6.435, 8.8, 19.521], [8.918, 0.617, 16.594], [3.762, 3.685, 17.536], [5.159, 9.713, 15.169], [9.342, 1.906, 19.192], [1.279, 7.28, 17.597], [8.082, 1.987, 23.224], [5.269, 5.486, 23.157], [0.022, 1.984, 23.167], [2.51, 3.734, 21.408], [3.655, 5.638, 18.994], [4.886, 3.531, 15.578], [8.29, 1.082, 14.219], [1.244, 9.16, 14.165], [9.647, 1.569, 15.278], [6.018, 6.803, 17.497], [3.31, 1.858, 15.695], [7.742, 2.245, 17.702], [8.93, 10.218, 13.333], [10.147, 9.61, 14.387], [8.567, 7.144, 18.398], [3.75, 0.159, 15.63], [2.413, 9.508, 15.391], [5.491, 7.683, 12.402], [2.124, 5.271, 14.186], [5.562, 6.273, 14.594], [7.668, 8.896, 18.157], [1.655, 3.972, 13.149], [5.392, 4.928, 12.357], [3.173, 5.134, 15.616]]}, "run_times": ["melt and quench of 2 cells with the learned potential PET-MAD, 64 runs (164 atoms): 3,118 to 6,490 s each on 4 vCPUs (AMD EPYC).", "r²SCAN relaxation in VASP, 128 runs (164 atoms): 824 to 10,440 s each on 16 vCPUs (AMD EPYC, Intel Xeon).", "HSE06 single point in VASP, 4 runs (164 atoms): 1,146 to 2,116 s each on 16 vCPUs (AMD EPYC)."]}